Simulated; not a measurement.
{"formula": "La2Pt5Ga3", "space_group": "Ibam", "property": "orbital make-up of the electronic states", "method": {"name": "r²SCAN, with Löwdin's projections of the states", "program": "our DFT code", "known_error": "In our tests on 61 crystals, our DFT code and VASP agreed within 0.05 eV on a centre and 1 point on a share nine times in ten, but another choice of orbitals often changes a share by 10 to 60% of itself, and typically moves a centre by 0.1 eV, or by 0.3 for an early metal's d and 0.7 for a metal's p."}, "notes": ["Our DFT code projects the states on free atoms' orbitals, made orthogonal by Löwdin's method, and our own script averages over energy, so counts and shares are approximate.", "A shell's centre is the mean energy of the middle 80% of its filled states, over all its element's atoms, and its marks are the means around their 10% and 90% points. Its count includes its share of the bonds, so a formally empty shell has one too.", "Energies are from the Fermi level, and states are counted down to −12 eV, or −17 for La 5d, Ga 4s and Ga 4p. A shell may have gaps between its marks, so its centre is a mean and needn't be a level. Weight in a distant band can pull a mark far out, and the centre too.", "Densities of states are of both spins, and are converged to about 5%, except beside narrow peaks and in dips. Those at the Fermi level are averaged over about 0.1 eV, so beside a steep edge they take in its tail.", "The rest of the states lies in shells that aren't named, such as most elements' outer s, or in no orbital, as between the atoms. Most metals' empty p shells aren't projected on, so their neighbours' counts and shares take in part of that weight.", "The d shell of La is wide enough to take in part of the neighbours' states, so its weight in the filled states and at the Fermi level can be too high.", "The f shell of La is empty in the free atom, so its count is mixed in from other states, and its weight in the filled states and at the Fermi level depends much on the projection.", "These states are calculated without spin–orbit coupling, which would split Pt 5d."], "values": {"filled_shells": {"La 5d": {"electrons_per_atom": 2.0, "centre_eV": -2.93, "lower_mark_eV": -6.8, "upper_mark_eV": -0.3}, "La 4f": {"electrons_per_atom": 0.2, "centre_eV": -2.2, "lower_mark_eV": -4.9, "upper_mark_eV": -0.2}, "Pt 5d": {"electrons_per_atom": 8.9, "centre_eV": -3.52, "lower_mark_eV": -5.2, "upper_mark_eV": -1.7}, "Ga 4s": {"electrons_per_atom": 1.2, "centre_eV": -6.97, "lower_mark_eV": -9.0, "upper_mark_eV": -1.5}, "Ga 4p": {"electrons_per_atom": 2.1, "centre_eV": -3.54, "lower_mark_eV": -6.4, "upper_mark_eV": -0.6}}, "states_at_the_fermi_level_per_eV_per_atom": 0.52, "mean_states_per_eV_per_atom_in_ranges_from_the_fermi_level": {"−1.5 to 0 eV": 0.49, "−0.3 to 0 eV": 0.54, "0 to 0.3 eV": 0.57, "0 to 1.5 eV": 0.54}, "shares_at_the_fermi_level_percent": {"La 5d": 29, "Ga 4p": 26, "Pt 5d": 24, "Ga 4s": 4, "La 4f": 4, "the rest": 14}, "states_at_the_fermi_level_per_eV_per_atom_of_its_element": {"La 5d": 0.75, "La 4f": 0.095, "Pt 5d": 0.25, "Ga 4s": 0.069, "Ga 4p": 0.45}}, "structure": {"cell": {"a": 10.004, "b": 13.329, "c": 5.864}, "sites": [["La", "8j", 0.232, 0.3635, 0], ["Pt", "4a", 0, 0, 0.25], ["Pt", "8g", 0, 0.2185, 0.25], ["Pt", "8j", 0.1138, 0.6286, 0], ["Ga", "4b", 0.5, 0, 0.25], ["Ga", "8j", 0.1432, 0.1078, 0]], "relaxed_in": "r²SCAN", "starting_structure": "a calculated one from the Alexandria database"}, "ground_state": {"method": "r²SCAN", "program": "our DFT code", "energy_above_hull_meV_per_atom": 19, "magnetic_order": "none"}, "notes_on_the_results": {"notes": ["Within 1.5 eV of the Fermi level the density of states, per eV and atom and averaged over about 0.1 eV, is highest (0.67) at −1.35 eV. Within 1.5 eV of the Fermi level it is lowest (0.34) at −0.80 eV."]}, "run_times": {"this_property": ["Our DFT code, r²SCAN single point with density of states (20 atoms, 7×7×7 k-mesh, 13×13×13 k-mesh for the density of states): 2.7 min on 16 vCPUs (AMD EPYC)."]}}